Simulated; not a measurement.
{"formula": "K3AcBi2S6", "space_group": "C2/m", "property": "effective masses", "method": {"name": "r²SCAN+rVV10 without spin–orbit coupling or phonons, as the bare bands' conductivity masses, averaged over each edge's carriers at 300 K", "program": "The DFT code and BoltzTraP2 26.3.1", "known_error": "Without spin–orbit coupling, masses in compounds of Tl, Pb, Bi, Po or At can be far off, and in our tests on two lead chalcogenides were about four times the measured ones or more."}, "notes": ["A carrier's mass is the harmonic mean over directions.", "The distance to the next band is the least at one k-point, among the states within 0.1 eV of the edge.", "Spin–orbit coupling on its heavy atoms can change the masses markedly.", "Values are capped at 50 mₑ. A heavier mass is only rough, and the interpolation's noise can make it far too light.", "Coordinates of k are in the reciprocal axes of the conventional cell.", "The remaining notes are on the crystal's structure and ground state.", "Without spin–orbit coupling, the gap in r²SCAN+rVV10 of a compound of Pb, Bi or Po can be far wider than the real one, as it is in PbTe and Bi₂Te₃.", "With spin–orbit coupling a gap in r²SCAN+rVV10 is usually too narrow, so it needn't be nearer the real one than the gap without."], "structure": {"cell": {"a": 7.283, "b": 12.619, "c": 7.725, "beta": 108.37}, "sites": [["K", "2a", 0, 0, 0], ["K", "4g", 0, 0.3337, 0], ["Bi", "4h", 0, 0.1668, 0.5], ["Ac", "2d", 0, 0.5, 0.5], ["S", "4i", 0.2262, 0, 0.7158], ["S", "8j", 0.2447, 0.3269, 0.7152]], "relaxed_in": "r²SCAN+rVV10", "starting_structure": "a calculated one from the Alexandria database"}, "values": {"electron_mass_mₑ": 0.92, "electron_masses_by_direction_mₑ": {"along a": 0.62, "along b": 0.66, "normal to the ab plane": 7.7}, "electron_density_of_states_mass_mₑ": 1.3, "effective_density_of_conduction_states_at_300_K_per_cm3": 3.6e+19, "conduction_bottom_at": "zone-boundary point k = (0, 0, 0.5)", "distance_to_the_next_conduction_band_eV": 0.71, "hole_mass_mₑ": 2.3, "hole_masses_by_direction_mₑ": {"along b": 1.5, "along a": 1.6, "normal to the ab plane": "over 50"}, "hole_density_of_states_mass_mₑ": 8.1, "effective_density_of_valence_states_at_300_K_per_cm3": 5.8e+20, "valence_top_at": "Γ", "distance_to_the_next_valence_band_eV": 0.06}, "ground_state": {"method": "r²SCAN+rVV10", "program": "dft", "energy_above_hull_meV_per_atom": 0, "magnetic_order": "none"}, "notes_on_the_results": {"notes": ["The valence band comes within 0.02 eV of its top at the zone-boundary point k = (0, 0, 0.5) too.", "Holes, whose edge lies at Γ: 1.54 mₑ along b, 1.56 along a and 84 normal to the ab plane, with a harmonic mean of 2.30. Their band comes within 0.02 eV of that edge at the zone-boundary point k = (0, 0, 0.5), where the gap counts as direct. Their density-of-states mass, with all bands and valleys, is 8.11 mₑ. At the edge's own wavevector, the next band lies 0.50 eV lower. Among the states within 0.1 eV of the edge, that vertical distance falls to about 0.06 eV."]}, "run_times": {"this_property": ["r²SCAN+rVV10 single point with band energies, 5 runs (12 atoms, 30 k-points): from 22 s (bands at 55 k-points) to 83 s (bands at 320 k-points) on 16 vCPUs (Intel Xeon), summing to 4.3 min.", "BoltzTraP2, band interpolation and Boltzmann transport (12 atoms, 4 bands, 576 irreducible k-points): 4 s on 4 vCPUs (AMD EPYC).", "Together these used 70 vCPU-minutes."]}}